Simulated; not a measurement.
{"formula": "Mo2Rh3Ir3", "space_group": "Pm", "property": "electric field gradients and quadrupole couplings", "method": {"name": "r²SCAN", "program": "dft", "known_error": "These runs use's own PAW data, which differ from the ground state's."}, "notes": ["The gradients are for atoms at rest. Vzz is the tensor's principal value of largest size. A coupling is the size of eQVzz/h, for the isotope's tabulated quadrupole moment Q (Stone, IAEA, INDC(NDS)-0833, 2021). A site's number counts its element's sites in the structure's order.", "Spin–orbit coupling is left out, which can move the gradients at and beside Ir. In our tests it moved some heavy elements' by next to nothing, and Bi's in Bi₂Se₃ by over half."], "structure": {"cell": {"a": 5.471, "b": 4.365, "c": 5.481, "beta": 119.86}, "sites": [["Mo", "1a", 0, 0, 0], ["Mo", "1b", 0.3342, 0.5, 0.6709], ["Rh", "1a", 0.002, 0, 0.5006], ["Rh", "1a", 0.5006, 0, 0.501], ["Rh", "1b", 0.8355, 0.5, 0.1712], ["Ir", "1a", 0.5028, 0, 0.0032], ["Ir", "1b", 0.3367, 0.5, 0.1723], ["Ir", "1b", 0.8339, 0.5, 0.6694]], "relaxed_in": "r²SCAN", "starting_structure": "a calculated one from the Open Quantum Materials Database"}, "values": {"sites": {"Mo1": {"Vzz_1e21_V_per_m2": -3.24, "asymmetry": 0.55, "isotope": "95Mo", "quadrupole_coupling_size_MHz": 1.72, "highest_NQR_line_MHz": 0.49}, "Mo2": {"Vzz_1e21_V_per_m2": 1.66, "asymmetry": 0.72, "isotope": "95Mo", "quadrupole_coupling_size_MHz": 0.885, "highest_NQR_line_MHz": 0.245}, "Rh1": {"Vzz_1e21_V_per_m2": -1.02, "asymmetry": 0.76}, "Rh2": {"Vzz_1e21_V_per_m2": -1.46, "asymmetry": 0.55}, "Rh3": {"Vzz_1e21_V_per_m2": 1.08, "asymmetry": 0.44}, "Ir1": {"Vzz_1e21_V_per_m2": -5.18, "asymmetry": 0.23, "Vzz_axis": "along b", "isotope": "191Ir", "quadrupole_coupling_size_MHz": 102, "highest_NQR_line_MHz": 51.6}, "Ir2": {"Vzz_1e21_V_per_m2": -4.09, "asymmetry": 0.58, "Vzz_axis": "along b", "isotope": "191Ir", "quadrupole_coupling_size_MHz": 80.8, "highest_NQR_line_MHz": 42.6}, "Ir3": {"Vzz_1e21_V_per_m2": 3.51, "asymmetry": 0.51, "Vzz_axis": "at 73° to its shortest bond (to Mo)", "isotope": "191Ir", "quadrupole_coupling_size_MHz": 69.3, "highest_NQR_line_MHz": 36.1}}}, "ground_state": {"method": "r²SCAN", "program": "dft", "energy_above_hull_meV_per_atom": 1, "magnetic_order": "none"}, "notes_on_the_results": {"notes": ["By Löwdin's projections in the DFT code, Ir1's d orbitals hold 7.85 electrons, and dxy + dx²−y² − (dxz + dyz)/2 − dz² is +0.05, with z along the axis of Vzz; Ir2's d orbitals hold 7.84 electrons, and dxy + dx²−y² − (dxz + dyz)/2 − dz² is +0.03, with z along the axis of Vzz; Ir3's d orbitals hold 7.85 electrons, and dxy + dx²−y² − (dxz + dyz)/2 − dz² is −0.03, with z along the axis of Vzz. These counts move charge from anions to cations, so they compare only between sites with like neighbours, and to about 0.03 electron. A positive imbalance makes Vzz more positive, but uneven p orbitals, which aren't counted, often outweigh it.", "The gradient at Ir1, Ir2 and Ir3 is less sure than the known error says.", "At Mo1, Mo2, Rh1, Rh2 and Rh3, a coarser mesh of k-points may change the gradient by up to a quarter, or by 0.04 × 10²¹ V/m² where it is small."]}, "run_times": {"this_property": ["r²SCAN single point with electric field gradients (8 atoms, 3,510 k-points): 46 s on 16 vCPUs (Intel Xeon).", "r²SCAN single point with electric field gradients on a coarser k-mesh as a check (8 atoms, 1,728 k-points): 4.3 min on 4 vCPUs (Intel Xeon).", "r²SCAN single point (8 atoms, 900 k-points): 22 s on 16 vCPUs (AMD EPYC).", "Together these used 35 vCPU-minutes."]}}